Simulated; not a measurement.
{"fragment": "SiH2OC(CH3)(CHC(CH3)(O))", "formula": "SiC5H9O2", "face": "NiSi₂(111)", "about": "Part of a network of reactions for the thermal atomic layer deposition of NiSi2 on itself. The slab was cut from the crystal at rev-vdW-DF2's lattice (a = 5.437 Å), and is 10.9 Å thick, with its lowest 50% of atoms held and Si outermost. In rev-vdW-DF2 it had the lowest surface energy of 18 endings of 9 low-index faces that aren't polar, each in its smallest cell, at chemical potentials midway between those of the film's equilibria with its two neighbouring solids. In rev-vdW-DF2's tests of this slab with Cl, CO and an adatom, a finer k-mesh than the energies' moved an energy of adsorption by up to 0.02 eV (2.5%), a wider cell (where the site was the same) by 0.009 eV (1.1%), and more held layers by 0.01 eV (1.2%), where the percentages are of those energies' mean size.", "method": "Plane-wave PAW DFT. rev-vdW-DF2 made the structures and vibrations, from starts that learned potentials proposed, and r²SCAN+rVV10, optB88-vdW and RPBE are single points on those structures. optB88-vdW is close kin to rev-vdW-DF2, so their agreement shows little, and RPBE has no dispersion, so it binds large fragments too weakly. A star marks what is adsorbed. Each fragment is alone in its cell on a clean face, where a film that grows is crowded and rough. Energies are electronic, with no zero-point energy unless they say so. The slab is Ni36Si72, with its lowest 54 atoms held, in a cell of 1.15 nm² by 27.5 Å, with a dipole correction. Its k-mesh is 2×2 shifted for structures and 3×3 shifted for energies, which are extrapolated from a Gaussian smearing of 0.2 eV. Each energy had a search for lower electronic states. rev-vdW-DF2's also tested for a magnet, and the other methods have spin only where it found one. Free molecules and solids were relaxed in rev-vdW-DF2 too, in cells and meshes of their own, and each method has one cutoff for them and the slab. Atoms count as bonded within 1.22 times the sum of their covalent radii plus 0.1 Å, and hollows of different stacking aren't told apart. Wavenumbers are with the slab held still, so by the reduced mass the stretch of a bond to one of its atoms is too low, by up to about half where that atom is much the lighter.", "search": "The learned potential PET-MAD relaxed 112 starts, which were made by docking it at random sites. It then tried 96 changes to the lowest. Another learned potential relaxed 144 more starts. DFT relaxed 3 of the proposed structures.", "known_errors": ["Against 9 binding energies of H, O and small molecules on Ru, Rh and Ir, derived from measurements, the mean absolute error was 0.33 eV (29% of the mean size) in rev-vdW-DF2, 0.49 (43%) in r²SCAN+rVV10, 0.33 (29%) in optB88-vdW and 0.29 (25%) in RPBE. In rev-vdW-DF2, all of them were too strong. RPBE's error is mostly that of NH₃ and two alkanes, which it binds too weakly or not at all. In rev-vdW-DF2, 7 differences between them of over 0.2 eV (0.61 on average) were 25% off, and 100% had the right sign. So rev-vdW-DF2 missed our pass mark (0.2 eV and 25%, with differences under 50% off and 85% right in sign). Trends between faces are barely tested. No measured case had a halogen, a precursor or a large ligand, or was on Mo or a compound.", "A random 75 early fragments were searched again, about three times as hard and from another seed. In rev-vdW-DF2 that found a state over 0.1 eV lower (3% of a mean formation energy) in 6 of them, by at most 0.8 eV. The larger ones among them had had about 50 to 65 starts on PET-MAD, where later ones have 112."], "first_starts_that_became_something_else_on_PET-MAD": {"acac* + SiH2*": 9, "SiHOC(CH3)(CHC(CH3)(O))* + H*": 6, "CH3CCHC(CH3)O* + SiH2O*": 3, "SiH2(C(CH3)(CHC(CH3)(O)))(O)*": 2, "others": 6}, "formation_energy_eV": {"reaction": "5 CH4(g) + 2 H2O(g) + SiH4(g) → SiH2OC(CH3)(CHC(CH3)(O))* + 9.5 H2(g)", "rev-vdW-DF2": 3.08, "r²SCAN+rVV10": 3.46, "optB88-vdW": 2.82, "RPBE": 5.61, "range": "2.79 eV, 75% of their mean size (0.64 eV without RPBE)", "signs": "agree"}, "in_rev-vdW-DF2": {"bonded": "O to 1 Si; C to 1 Si; Si to 1 Si", "bonds_to_the_slab_Å": {"O6–Si(s)": [1.69], "C9–Si(s)": [2.01], "Si15–Si(s)": [2.37]}, "own_bonds_Å": {"C1–C5": 1.49, "C5–O6": 1.38, "C5–C7": 1.35, "C7–C9": 1.5, "C9–C10": 1.53, "C9–O14": 1.43, "O14–Si15": 1.66, "Si15–H16": 1.49, "Si15–H17": 1.49}, "bader_charge_e": -1.14, "bader_charges_e": {"C1": 0.03, "C5": 0.49, "O6": -1.36, "C7": -0.03, "C9": -0.01, "C10": 0.02, "O14": -1.35, "Si15": 2.24}, "work_function_eV": {"clean": 4.74, "with_it": 4.39}, "largest_move_of_a_slab_atom_Å": 0.19, "poses_and_their_eV_above_it_on_the_structures_mesh": [["O to 1 Si; C to 1 Si; Si to 1 Si", 0.0], ["O to 1 Si; C to 1 Si; Si to 1 Si", 0.11], ["O to 1 Si; C to 1 Si; Si to 1 Si", 0.15]], "structure_Å": "C1 0.00 0.00 3.15; H2 0.80 -0.28 2.44; H3 0.34 0.85 3.76; H4 -0.17 -0.87 3.80; C5 -1.26 0.32 2.41; O6 -1.71 -0.73 1.65; C7 -1.92 1.49 2.54; H8 -1.41 2.21 3.18; C9 -3.26 1.96 2.04; C10 -3.58 3.32 2.69; H11 -4.57 3.66 2.39; H12 -2.83 4.07 2.40; H13 -3.56 3.20 3.79; O14 -4.36 1.12 2.39; Si15 -4.83 -0.47 2.25; H16 -3.89 -1.44 2.87; H17 -6.14 -0.50 2.97; Si(s) -1.40 -0.96 0.00; Si(s) -3.28 2.28 0.06; Si(s) -5.21 -0.98 -0.03"}, "run_times": ["a search for a fragment's poses with the learned potential PET-MAD (125 atoms): 1,132 s on 16 vCPUs (AMD EPYC).", "relaxations with a learned potential, and not DFT (125 atoms): 29 s on one shared H100.", "rev-vdW-DF2 relaxation of a slab, 4 runs (108 to 125 atoms): 33 to 118 s each on 16 vCPUs (AMD EPYC).", "rev-vdW-DF2 single point on a slab, with a search for lower electronic states, 3 runs (108 to 125 atoms): 26 to 305 s each on 16 vCPUs (AMD EPYC).", "r²SCAN+rVV10 single point on a slab, with a search for lower electronic states, 2 runs (108 to 125 atoms): 128 to 186 s each on 16 vCPUs (AMD EPYC).", "optB88-vdW single point on a slab, with a search for lower electronic states, 2 runs (108 to 125 atoms): 47 to 67 s each on 16 vCPUs (AMD EPYC).", "RPBE single point on a slab, with a search for lower electronic states, 2 runs (108 to 125 atoms): 45 to 64 s each on 16 vCPUs (AMD EPYC).", "rev-vdW-DF2 force constants of an adsorbate by finite differences in the DFT code, 3 runs (125 atoms): 582 to 976 s each on 16 vCPUs (AMD EPYC)."]}